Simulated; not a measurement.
{"formula": "Sc2Mg3Cu2", "space_group": "Cmmm", "property": "vacancy", "of": {"defect": "Cu vacancy", "charge": 0}, "method": {"name": "r²SCAN supercell, relaxed in a fixed cell", "program": "dft", "known_error": "In 25 pure metals the vacancy's energy was 0.3 eV from the measured one on average and up to 1.1 eV off; no alloy or metallic compound was checked, and of magnetic compounds only two oxides, whose O vacancies were 0.3 and 0.9 eV too high."}, "notes": ["It is in a supercell of 63 atoms that repeats every 9.8 Å.", "In the compound the chemical potential of Cu is at most its element's, and wherever it is lower, the vacancy costs less by as much."], "structure": {"cell": {"a": 4.231, "b": 19.991, "c": 3.259}, "sites": [["Sc", "4i", 0, 0.1775, 0], ["Mg", "2a", 0, 0, 0], ["Mg", "4j", 0, 0.4186, 0.5], ["Cu", "4j", 0, 0.2853, 0.5]], "relaxed_in": "r²SCAN", "starting_structure": "a calculated one from the Alexandria database"}, "values": {"formation_energy_with_its_atom_put_in_its_element_eV": 1.27, "the_same_with_no_atom_moved_eV": 1.34, "element_as": "fcc Cu (space group Fm-3m)", "change_of_net_moment_muB": 0.0}, "ground_state": {"method": "r²SCAN", "program": "dft", "energy_above_hull_meV_per_atom": 11, "magnetic_order": "none"}, "notes_on_the_results": {"notes": ["Relaxing moves the nearest atoms: 2 Cu by 0.02 Å outwards; 1 Mg by 0.01 Å inwards; 6 Sc by 0.04 Å inwards on average.", "A learned potential (PET-OMat) gave DFT its first guess, and found no other low minimum by pushing the atoms around this vacancy."]}, "run_times": {"this_property": ["The learned potential PET-OMat, relaxations of a supercell with a vacancy (62 atoms, 1 defect position): 25 s on 16 vCPUs (Intel Xeon).", "r²SCAN relaxation in a fixed cell, 2 runs (16 k-points, 4 steps): 27 s (63 atoms) and 38 s (62 atoms) on 16 vCPUs.", "r²SCAN single point, 4 runs (62 atoms): from 36 s (16 k-points) to 1.7 min (120 k-points) on 16 vCPUs, summing to 3.8 min.", "r²SCAN single point, 2 runs (7 atoms): 10 s (144 k-points) and 30 s (1,080 k-points) on 4 vCPUs (Intel Xeon).", "Together these used 87 vCPU-minutes.", "Its runs, timed or not, include those on the perfect crystal, but not any shared ones behind its element's energy."]}}